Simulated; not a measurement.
{"formula": "SrBe6ON4", "space_group": "C2/c", "property": "orbital make-up of the electronic states", "method": {"name": "r²SCAN, with Löwdin's projections of the states", "program": "our DFT code", "known_error": "In our tests on 61 crystals, our DFT code and VASP agreed within 0.05 eV on a centre and 1 point on a share nine times in ten, but another choice of orbitals often changes a share by 10 to 60% of itself, and typically moves a centre by 0.1 eV, or by 0.3 for an early metal's d and 0.7 for a metal's p."}, "notes": ["Our DFT code projects the states on free atoms' orbitals, made orthogonal by Löwdin's method, and our own script averages over energy, so counts and shares are approximate.", "A shell's centre is the mean energy of the middle 80% of its filled states, over all its element's atoms, and its marks are the means around their 10% and 90% points. Its count includes its share of the bonds, so a formally empty shell has one too.", "What a shell has below the lowest energy that is counted, as in the 2s bands of N, O and F, is left out, so its count can be short.", "Energies are from the valence-band top, and states are counted down to −12 eV. A shell may have gaps between its marks, so its centre is a mean and needn't be a level. Weight in a distant band can pull a mark far out, and the centre too.", "The shares of the highest filled and the lowest empty state are means over any states that are degenerate with them. Those within 0.3 eV can differ, since a flatter band nearby can outweigh that state.", "The empty d shell of Sr is projected on for the shares, and not for the counts.", "The d shell of Sr is wide enough to take in part of the neighbours' states, so its weight in the filled states can be too high.", "The remaining notes are on the crystal's structure and ground state.", "The gap in r²SCAN is typically 20 to 30% too narrow, by our tests."], "caution": "Some of these results are doubtful; see the notes after them.", "structure": {"cell": {"a": 13.894, "b": 5.752, "c": 4.979, "beta": 90.21}, "sites": [["Sr", "4e", 0, 0.2046, 0.25], ["Be", "8f", 0.1123, 0.3607, 0.7461], ["Be", "8f", 0.1963, 0.1092, 0.9369], ["Be", "8f", 0.2036, 0.3611, 0.3952], ["O", "4e", 0, 0.6586, 0.25], ["N", "8f", 0.1674, 0.3877, 0.0666], ["N", "8f", 0.1694, 0.1346, 0.5981]], "relaxed_in": "r²SCAN", "starting_structure": "a calculated one from the Open Quantum Materials Database"}, "values": {"filled_shells": {"O 2p": {"electrons_per_atom": 5.1, "centre_eV": -3.59, "lower_mark_eV": -5.9, "upper_mark_eV": -1.7}, "N 2p": {"electrons_per_atom": 4.4, "centre_eV": -2.93, "lower_mark_eV": -5.9, "upper_mark_eV": -0.7}}, "shares_within_0.3_eV_of_the_valence_band_top_percent": {"N 2p": 92, "Sr 4d": 1, "O 2p": 1, "the rest": 7}, "shares_within_0.3_eV_of_the_conduction_band_bottom_percent": {"Sr 4d": 53, "N 2p": 2, "O 2p": 1, "the rest": 43}, "shares_of_the_highest_filled_state_percent": {"N 2p": 93, "Sr 4d": 1, "O 2p": 1, "the rest": 5}, "shares_of_the_lowest_empty_state_percent": {"Sr 4d": 50, "O 2p": 1, "N 2p": 1, "the rest": 48}}, "ground_state": {"method": "r²SCAN", "program": "our DFT code", "energy_above_hull_meV_per_atom": 0, "magnetic_order": "none"}, "notes_on_the_results": {"notes": ["The rest of the states lies in shells that aren't named, such as most elements' outer s, or in no orbital, as between the atoms. At the conduction-band bottom it is so large that the named shells are a poor description. Most metals' empty p shells aren't projected on, so their neighbours' counts and shares take in part of that weight."]}, "run_times": {"this_property": ["Our DFT code, r²SCAN single point with density of states, 2 runs (24 atoms, 5×5×5 k-mesh, 11×11×11 k-mesh for the density of states): 24 to 52 s each on 16 vCPUs.", "Of these, the runs added for the analysis of the shells (methods run: r²SCAN) used 14 vCPU-minutes.", "Of these, the runs added for the analysis of the band edges (methods run: r²SCAN) used 6.4 vCPU-minutes.", "A calculation may also rest on runs that weren't added for it."]}}